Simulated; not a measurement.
{"material": "P4/mmm Ba₂Nb₅O₉(001) on P-3m1 Ag₂F(10-10)", "family": "joints between two conductors", "design": {"substrate": "Ag2F", "film": "Ba2Nb5O9", "fit": 1}, "method": "One abrupt interface between two stoichiometric slabs in vacuum, at 0 K, with the film strained to the substrate. Indices are on the axes of each space group's standard setting. Each crystal was relaxed beforehand in r²SCAN+rVV10 in VASP. The learned potential PET-MAD ranked its faces and endings, and with D3 chose the arrangement, and but for magnetic metals and some other magnets set the film's thinning and inner displacements and each slab's far face, which DFT holds as they are. r²SCAN+rVV10 in our DFT code (PAW, 480 eV, dipole correction) relaxed up to 6 Å on each side of the interface, and the same atoms of each slab alone, for up to three pairs of endings. The values are those of the pair with the highest work of separation less the cost of its two cuts, which is the potential's less what the bare slabs gain in DFT.", "check_against_measurements": {"summary": "The works were compared with published values for 30 pairs. The 6 pairs of solid elements, whose values rest on estimated surface energies, were 0.27 J/m² off (root mean square), but the 24 of a metal on a carbide, nitride or boride, mostly measured as liquid drops and then raised by 28% (the median by which the solid metals' calculated surface energies exceed their liquids' measured surface tensions), were 1.3 J/m² too high on average, and their differences hardly beat predicting none (1.15 against 1.26 J/m²). The work functions of 41 faces, nearly all of elements, were 0.31 eV off, and 0.11 eV too low on average. Works between other compounds, and the distance, are unchecked. About a fifth of the library was added after this comparison: most of its magnets, ordered alloys and semimetals, every crystal of over 24 atoms, and those with Pr, Nd or a noble gas.", "properties": {"work of separation": {"bar": "missed, with an error in a change of 1.18 J/m², against a bar of 0.45 and 1.44 for predicting no change", "least_change_taken_as_resolved": "1.45 J/m²"}, "contact potential": {"bar": "missed, with an error in a change of 0.41 eV, against a bar of 0.30 and 0.82 for predicting no change", "least_change_taken_as_resolved": "0.45 eV"}}}, "warnings": ["Nothing tests how far the two crystals would react in time, or whether this interface could be grown. Other faces, endings or oxygen contents can give very different values."], "caution": "Some of these results are doubtful; see the notes after them.", "substrate": {"formula": "Ag2F", "space_group": "P-3m1", "lattice_lengths_A": [2.97, 2.97, 5.714], "face": "(10-10)", "cells_in_the_ending": 1, "outer_planes_before_relaxing": "Ag, F at 0.9 Å, Ag at 1.7 Å, Ag at 2.6 Å", "on_the_relaxed_bare_face": "each element's outermost atom lies at a depth of 0.0 Å for F and 0.2 Å for Ag", "bare_work_function_eV": 4.96}, "film": {"formula": "Ba2Nb5O9", "space_group": "P4/mmm", "lattice_lengths_A": [4.168, 4.168, 12.203], "face": "(001)", "cells_in_the_ending": 1, "outer_planes_before_relaxing": "BaO, NbO₂ at 2.1 Å", "on_the_relaxed_bare_face": "each element's outermost atom lies at a depth of 0.0 Å for O, 0.0 Å for Ba and 2.0 Å for Nb", "note": "The lattice lengths are the unstrained crystal's, and the bare levels the strained film's.", "bare_work_function_eV": 2.12}, "fit": "2 cells of Ba₂Nb₅O₉(001) on 2 of Ag₂F(10-10), with [1-10] along [0001], in 33.9 Å² and 62 atoms; the film is strained by +0.8% and −3.1% in the plane and +0.9% along its normal", "values": {"work_of_separation_J_per_m2": 1.99, "shortest_distance_across_A": 2.57, "contact_potential_eV": -2.84}, "standard_errors": {}, "definitions": {"work_of_separation_J_per_m2": "The energy to part the interface into two relaxed slabs, with the film still strained.", "shortest_distance_across_A": "The shortest distance between an atom of the substrate and one of the film.", "contact_potential_eV": "The film's work function less the substrate's, on the bare faces that join."}, "search": ["the learned potential PET-MAD, with D3's dispersion, relaxed 32 placings of 2 pairs of endings, and has a work of separation of 2.10 J/m² for this one", "Ag₂F ends, before relaxing and in one cell of its face, in Ag, F at 0.9 Å, Ag at 1.7 Å, Ag at 2.6 Å", "Ba₂Nb₅O₉ ends, before relaxing and in one cell of its face, in BaO, NbO₂ at 2.1 Å"], "other_endings": ["in the same DFT with Ba₂Nb₅O₉ ending in NbO₂, Nb₂O at 2.1 Å, which ranks 0.58 J/m² behind: contact potential −2.01 eV and work of separation 1.42 J/m², with a bare work function of 2.96 eV for Ba₂Nb₅O₉ and Nb–F nearest across (its joined cell's furthest atom, of F, moved 1.12 Å)"], "bonding": "shortest distance across 2.57 Å (Ba–F, the film's atom first); contacts within 1.17 times their covalent radii and 0.7 Å of both atoms' shortest: Ba–F 11.8 per nm² at 2.57–2.60 Å", "structure": {"cell_A": [[0.0, 5.714, 0.0], [-5.94, 0.0, 0.0], [0.0, 0.0, 38.4]], "symbols": "Ag F Ag Ag F Ag Ag F Ag Ag F Ag Ag F Ag Ag F Ag Ag F Ag Ag F Ag Ag F Ag Ag F Ag O O Nb Nb Nb O Nb O O Ba O Nb O O O Ba O O Nb Nb Nb O Nb O O Ba O Nb O O O Ba", "substrate_atoms": 30, "positions_from_the_learned_potential_A": [[-1.49, 1.1, 6.99], [-5.94, 5.04, 6.82], [-1.49, 3.64, 8.0], [-2.97, 1.67, 9.29], [-1.48, 5.5, 9.76], [-0.0, 3.97, 10.84], [-1.48, 1.75, 11.72], [-0.0, 0.0, 12.58], [-1.48, 3.98, 13.39], [-2.97, 1.78, 14.32], [-1.48, 0.43, 15.76], [-5.93, 4.14, 15.81], [-1.48, 2.23, 17.22], [-4.43, 0.91, 19.34], [-1.5, 4.73, 18.1], [-4.46, 1.1, 6.99], [-2.97, 5.04, 6.82], [-4.46, 3.64, 8.0], [-0.0, 1.67, 9.29], [-4.45, 5.5, 9.76], [-2.97, 3.97, 10.84], [-4.45, 1.75, 11.72], [-2.97, 0.0, 12.58], [-4.45, 3.98, 13.39], [-5.94, 1.8, 14.33], [-4.44, 0.42, 15.74], [-2.96, 4.12, 15.78], [-4.45, 2.2, 17.2], [-1.44, 0.96, 19.34], [-4.41, 4.7, 18.1], [-1.4, 3.94, 31.58], [-1.4, 1.09, 31.58], [-5.85, 2.52, 31.47], [-1.39, 3.94, 29.51], [-1.4, 1.08, 29.51], [-2.88, 2.51, 29.39], [-5.85, 2.51, 27.44], [-1.4, 3.94, 27.34], [-1.4, 1.09, 27.34], [-2.9, 2.51, 25.34], [-5.84, 2.46, 25.32], [-5.9, 2.57, 23.26], [-1.38, 3.95, 23.43], [-1.4, 1.1, 23.25], [-5.81, 2.69, 21.41], [-2.97, 2.43, 20.77], [-4.37, 1.09, 31.58], [-4.37, 3.95, 31.58], [-2.88, 5.38, 31.47], [-4.36, 1.08, 29.51], [-4.37, 3.94, 29.51], [-5.85, 5.37, 29.39], [-2.88, 5.37, 27.44], [-4.37, 1.09, 27.34], [-4.37, 3.94, 27.34], [-5.87, 5.39, 25.36], [-2.87, 5.41, 25.32], [-2.93, 5.37, 23.26], [-4.37, 1.08, 23.25], [-4.39, 3.96, 23.44], [-2.86, 5.14, 21.43], [-5.92, 5.48, 21.1]], "relaxed_positions_A": [[-1.49, 1.1, 6.99], [-5.94, 5.04, 6.82], [-1.49, 3.64, 8.0], [-2.97, 1.67, 9.29], [-1.48, 5.5, 9.76], [-0.0, 3.97, 10.84], [-1.48, 1.75, 11.72], [0.0, 0.0, 12.58], [-1.48, 3.95, 13.39], [-2.96, 1.78, 14.33], [-1.48, 0.43, 15.77], [-5.93, 4.14, 15.81], [-1.47, 2.24, 17.23], [-4.41, 0.93, 19.3], [-1.51, 4.73, 18.12], [-4.46, 1.1, 6.99], [-2.97, 5.04, 6.82], [-4.46, 3.64, 8.0], [-0.0, 1.67, 9.29], [-4.45, 5.5, 9.76], [-2.97, 3.97, 10.84], [-4.45, 1.75, 11.72], [-2.97, 0.0, 12.58], [-4.45, 3.95, 13.39], [-5.94, 1.79, 14.35], [-4.45, 0.42, 15.76], [-2.95, 4.11, 15.78], [-4.45, 2.23, 17.22], [-1.42, 0.95, 19.31], [-4.39, 4.72, 18.12], [-1.42, 3.94, 31.54], [-1.42, 1.08, 31.54], [-5.87, 2.52, 31.42], [-1.41, 3.93, 29.47], [-1.42, 1.08, 29.47], [-2.9, 2.51, 29.35], [-5.87, 2.51, 27.4], [-1.42, 3.94, 27.3], [-1.42, 1.08, 27.3], [-2.91, 2.5, 25.28], [-5.87, 2.47, 25.29], [-5.88, 2.55, 23.21], [-1.41, 3.95, 23.38], [-1.43, 1.08, 23.21], [-5.87, 2.68, 21.37], [-2.92, 2.39, 20.82], [-4.39, 1.08, 31.54], [-4.39, 3.94, 31.54], [-2.9, 5.37, 31.42], [-4.38, 1.07, 29.47], [-4.39, 3.94, 29.47], [-5.87, 5.36, 29.35], [-2.9, 5.37, 27.4], [-4.39, 1.08, 27.3], [-4.39, 3.94, 27.3], [-5.88, 5.38, 25.3], [-2.9, 5.4, 25.29], [-2.91, 5.35, 23.21], [-4.39, 1.08, 23.21], [-4.4, 3.95, 23.38], [-2.9, 5.16, 21.37], [-5.89, 5.47, 21.09]], "largest_force_eV_per_A": 0.069}, "notes_on_the_results": {"warnings": ["The joined cell has rearranged, moving an atom of F in Ag₂F by 2.3 Å, and another search could end elsewhere.", "The crystals have begun to react or mix, and the values include that. These atoms have lost at least half of their shortest bonds to their own crystal, and are bonded to the other: 2 F of Ag₂F (from Ag to Ba).", "In the joined cell, through much of the slab of Ag₂F, some distances between neighbours have changed by about 0.3 Å beyond any strain, so it may no longer have the structure that is named."]}, "run_times": ["structure search with the learned potential PET-MAD and D3 (62 atoms): 140 s on 16 vCPUs (AMD EPYC).", "r²SCAN+rVV10 relaxation of a slab in our DFT code, 2 runs (30 to 62 atoms): 92 to 263 s each on 16 vCPUs (Intel Xeon).", "r²SCAN+rVV10 single point of a slab in our DFT code, 2 runs (30 to 62 atoms): 48 to 116 s each on 16 vCPUs (Intel Xeon).", "r²SCAN+rVV10 relaxation of a slab in our DFT code, 3 runs (32 to 62 atoms): 195 to 2,274 s each on 16 vCPUs (Intel Xeon).", "r²SCAN+rVV10 single point of a slab in our DFT code, 3 runs (32 to 62 atoms): 91 to 798 s each on 16 vCPUs (Intel Xeon)."]}